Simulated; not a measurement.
{"formula": "TiNb3O6", "space_group": "R-3", "property": "core-level shift in X-ray photoemission", "of": {"line": "Nb 3d", "reference": "niobium, in space group 229"}, "method": {"name": "r²SCAN without a U or spin–orbit coupling, with a core electron taken out of one atom in a supercell of 80 atoms, and the valence electrons relaxed (ΔSCF). Our own script subtracts the reference crystal's result", "program": "VASP 6.6.1, with our DFT code and pydefect 0.10.1 for a charged supercell's images", "known_error": "In our tests on 16 lines of oxides with a gap, 11 shifts were 0.4 to 1.5 eV above the measured ones, by 1.1 on average, and the others, which were Ti's and those of the narrow-gap Bi₂O₂Se, were up to 0.8 below them."}, "notes": ["The hole leaves the supercell charged. The screening part includes a correction of +0.22 eV for its periodic images, with the electrons' permittivity of 8.6 to 9.7 that our DFT code gives in r²SCAN.", "Counted from the valence band's top, as the known error's measurements of such crystals are too, a shift tells as much of that top as of the atom's charge. Counted from the Fermi level, as most spectra are, the line would lie higher by up to that top's real distance from the conduction band. The top is r²SCAN's, whose error differs between kinds of state, so a small shift between two crystals with unlike tops may be the functional's.", "A positive shift is a higher binding energy than the reference's. The initial-state part is from the level's depth in the ground state, and the screening part is positive where the hole is screened less well than in the reference. Satellites, vibrations and surfaces are left out.", "The level's depth is from the crystal's own cell, and the screening part from two runs of the supercell with the same settings, with the hole and without. There the hole's atom is a species of its own, and the others may have softer PAW files.", "The reference was calculated at its measured structure.", "The remaining notes are on the crystal's structure and ground state.", "In our tests on oxides, the gap in r²SCAN with a U missed measured ones by 0.5 eV on average, and was about as often too wide as too narrow."], "values": {"binding_energy_from_the_valence_band_top_eV": 204.05, "binding_energy_shift_eV": 1.75, "initial_state_part_eV": 1.12, "screening_part_eV": 0.63, "counted_from": "the valence band's top", "reference_counted_from": "the Fermi level"}, "structure": {"cell": {"a": 7.934, "c": 14.419}, "sites": [["Ti", "6c", 0, 0, 0.2265], ["Nb", "18f", 0.0213, 0.2168, 0.4223], ["O", "18f", 0.027, 0.2062, 0.6733], ["O", "18f", 0.0771, 0.2376, 0.1665]], "relaxed_in": "r²SCAN+U (U = 1.4 eV on Ti)", "starting_structure": "a calculated one from the Materials Project"}, "ground_state": {"method": "r²SCAN+U", "program": "our DFT code", "energy_above_hull_meV_per_atom": 0, "magnetic_order": "none"}, "run_times": {"this_property": ["Our DFT code, r²SCAN DFPT permittivity and Born charges with their ground state (20 atoms, 162 k-points, 162-point k-mesh for the density and further k-points of its own for the field's response): 22 s on 16 vCPUs (AMD EPYC).", "pydefect, image-charge correction: 2 s on 4 vCPUs (AMD EPYC).", "Its runs, timed or not, include those on its reference."]}}